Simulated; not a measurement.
{"formula": "DyAs", "space_group": "Fm-3m", "property": "relaxed structure and ground state", "method": {"name": "BEEF-vdW", "program": "VASP 6.6.1", "in_general": "The crystal is relaxed with density functional theory in VASP, a plane-wave PAW code, using BEEF-vdW, a nonlocal van der Waals functional that was trained on molecules, solids and surfaces, with spin. DFT starts from a learned potential's guess (PET-MAD or PET-OMat) where that lies near the starting structure, and from the starting structure too where the guess goes far. A few collinear magnetic orders are tried wherever a moment survives, and the relaxation keeps the starting symmetry unless such an order lowers it. All this is at 0 K, for perfectly ordered crystals, without zero-point energy, spin–orbit coupling or a Hubbard U. VASP gives the energies, forces and stresses, and our own optimiser moves the atoms and the cell, with the stress corrected for the finite cutoff.", "caveats": ["Holding 4f in the core can leave false steps in formation energy against La and Lu, which keep it in the valence. We haven't measured them in BEEF-vdW. A frozen 4f shell overstates the lanthanides' contraction. In our r²SCAN tests against measured cells, insulators' volumes were typically 2% too large with Pr or Nd and 1 to 2% too small with Dy to Tm, against 0.5% too large with Y, La or Lu.", "Our PAW files hold the 4f electrons of Dy in the core, as those of a trivalent ion, so its 4f moments and levels are left out unless a method treats that shell by name."]}, "notes": ["Dy is calculated as trivalent, with its 4f electrons held in the core, so their moment and levels are left out.", "Holding 4f in the core can leave false steps in formation energy against La and Lu, which keep it in the valence. We haven't measured them in BEEF-vdW. A frozen 4f shell overstates the lanthanides' contraction. In our r²SCAN tests against measured cells, insulators' volumes were typically 2% too large with Pr or Nd and 1 to 2% too small with Dy to Tm, against 0.5% too large with Y, La or Lu."], "values": {"volume_Å3_per_atom": 24.81, "density_g_per_cm3": 7.95, "formation_energy_eV_per_atom": -1.51, "band_gap_eV": 0.0, "magnetic_order_without_4f_moments": "none"}, "structure": {"cell": {"a": 5.833}, "sites": [["Dy", "4a", 0, 0, 0], ["As", "4b", 0.5, 0.5, 0.5]], "relaxed_in": "BEEF-vdW", "starting_structure": "a measured one from the Crystallography Open Database", "before_relaxation": {"space_group": "Fm-3m", "cell": {"a": 5.78}, "sites": [["Dy", "4a", 0, 0, 0], ["As", "4b", 0.5, 0.5, 0.5]]}}, "measured": ["Measured at an unlisted temperature: a = 5.780 Å (Wyckoff, Crystal Structures, volume 1, 1963; COD 9008623). The relaxed volume is 2.8% larger."], "notes_on_the_results": {"notes": ["Relaxed DyAs: space group Fm-3m, 2 atoms in the primitive cell, 24.81 Å³ per atom, 7.95 g/cm³", "Neighbours: Dy has 6 As at 2.92 Å [DyAs₆ octahedron]. As has 6 Dy at 2.92 Å.", "Formation energy: −1.510 eV per atom, from hcp Dy (space group P6_3/mmc) and grey As (space group R-3m).", "Magnetism: no moments. No lower state came from starting with parallel spins. Dy's 4f moment is left out, since its 4f electrons are held in the core.", "Band gap (BEEF-vdW): none, so it is a metal. Its electrons could fill whole bands, but these overlap the next by at least 0.84 eV. The density of states at the Fermi level, averaged over about 0.1 eV, is 0.10 per eV per atom."]}, "run_times": {"this_calculation": ["VASP, BEEF-vdW single point, 3 runs (2 atoms, light settings): from 9 s (5×5×5 k-mesh, spin-polarised) to 13 s (9×9×9 k-mesh, spin-polarised) on 16 vCPUs, summing to 33 s.", "The learned potential PET-OMat, finite-difference Hessian to precondition DFT's relaxation, 2 runs (2 atoms): 11 to 13 s each on 4 vCPUs (Intel Xeon).", "VASP, BEEF-vdW relaxation, 2 runs (2 atoms, 3 steps): 27 s (1,024 k-points) and 43 s (13×13×13 k-mesh) on 16 vCPUs (AMD EPYC).", "VASP, BEEF-vdW single point with band energies (2 atoms, 1,024 k-points, bands at 96 k-points): 19 s on 16 vCPUs (AMD EPYC).", "Together these used 34 vCPU-minutes."]}}